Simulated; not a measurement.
{"formula": "Rh3S4", "space_group": "C2/m", "property": "relaxed structure and formation energy", "method": {"name": "r²SCAN", "program": "dft", "known_error": "On compounds other than oxides and halides in our tests, it missed measured formation enthalpies by 0.06 eV per atom and volumes by 1.6% on average. Its competing phases and elements may have used one too. Put on one zero, their energies agreed within 0.13 meV per atom in nine of ten, but about one magnetic run in fifty ended in another state."}, "notes": ["A learned potential took the relaxation's first steps, and DFT finished it. No distortion of lower symmetry was looked for, except any that an order of spins or orbitals brings, so the crystal may be unstable against one.", "The hull is built from a list of measured and predicted phases of these elements, in the same method. Most of those were relaxed by a learned potential and then loosely by DFT, which in a few left the potential's cell as it was.", "In our tests the cohesive energies of 22 transition metals missed by 0.4 eV per atom on average, and a compound carries its elements' errors in proportion.", "The states at the Fermi level are averaged over about 0.1 eV.", "A label such as Rh1 counts that element's sites, in the structure's order.", "The formation energy is relative to fcc Rh and orthorhombic S₈.", "The relaxed crystal is itself among the listed phases, one from the Materials Project."], "caution": "Some of these results are doubtful; see the notes after them.", "structure": {"cell": {"a": 10.415, "b": 10.812, "c": 6.264, "beta": 107.86}, "sites": [["Rh", "2a", 0, 0, 0], ["Rh", "4h", 0, 0.1604, 0.5], ["Rh", "4i", 0.3504, 0, 0.5535], ["Rh", "8j", 0.1372, 0.3539, 0.0498], ["S", "4i", 0.1181, 0, 0.3888], ["S", "4i", 0.4158, 0, 0.2266], ["S", "8j", 0.126, 0.1583, 0.886], ["S", "8j", 0.1498, 0.2907, 0.3997]], "relaxed_in": "r²SCAN", "before_relaxation": {"source": "a calculated one from the Materials Project", "space_group": "C2/m", "cell": {"a": 10.417, "b": 10.808, "c": 6.266, "beta": 107.92}, "sites": [["Rh", "2a", 0, 0, 0], ["Rh", "4h", 0, 0.1604, 0.5], ["Rh", "4i", 0.3501, 0, 0.5532], ["Rh", "8j", 0.1374, 0.354, 0.0494], ["S", "4i", 0.118, 0, 0.3888], ["S", "4i", 0.4156, 0, 0.2271], ["S", "8j", 0.1259, 0.1583, 0.8859], ["S", "8j", 0.15, 0.2907, 0.3995]]}}, "values": {"formation_energy_eV_per_atom": -0.619, "energy_above_hull_meV_per_atom": 0, "cohesive_energy_eV_per_atom": 4.64, "band_gap_eV": 0.0, "states_at_fermi_level_per_eV_per_atom": 0.21, "unenhanced_sommerfeld_coefficient_mJ_per_K2_per_mol_of_atoms": 0.49, "density_g_per_cm3": 6.48, "volume_Å3_per_atom": 15.98, "magnetic_order": "none", "dimensions_of_bonding": 3, "is_polar": false, "nearest_neighbours_Å": {"Rh–S": 2.26, "S–S": 2.26}, "neighbours": {"Rh1": "6 S (2 at 2.37 and 4 at 2.39 Å) [RhS₆ octahedron, angles 82 to 98°]", "Rh2": "6 S (2 at 2.33, 2 at 2.35 and 2 at 2.37 Å) [RhS₆ octahedron, angles 82 to 105°]", "Rh3": "5 S at 2.28 to 2.40 Å and 2 Rh at 2.91 Å [RhS₅ square pyramid]", "Rh4": "4 S at 2.26 to 2.38 Å and 2 Rh at 2.73 and 2.91 Å [RhS₄, with angles of 86 to 151°]", "S1 and S2": "4 Rh at 2.28 to 2.40 Å", "S3": "4 Rh at 2.34 to 2.39 Å", "S4": "1 S at 2.26 Å and 3 Rh (1 at 2.26, 1 at 2.28 and 1 at 2.33 Å)"}, "lowest_mixture_of_other_formulas": [{"formula": "Rh2S3", "space_group": "Pbcn", "share_of_atoms": 0.782, "formation_energy_eV_per_atom": -0.626, "structure_is_from": "the Materials Project"}, {"formula": "Rh17S15", "space_group": "Pm-3m", "share_of_atoms": 0.218, "formation_energy_eV_per_atom": -0.553, "structure_is_from": "the Materials Project"}], "energy_above_that_mixture_meV_per_atom": -9}, "measured": ["Measurements find no magnetic order, down to 4.5 K (quoted by Diéguez and Marzari, arXiv:0908.1625, 2009).", "Measured: formation enthalpy -357.73 kJ/mol (298 K).", "Measured: formation enthalpy -357.7 kJ/mol, or -0.5296 eV/atom (298 K).", "Measured: formation enthalpy -357.7 kJ/mol (298 K)."], "notes_on_the_results": {"notes": ["Learned potentials relaxed some other structures of this formula and put them higher, and DFT didn't calculate them, so one may still be lower. Of those with another symmetry than this one, the nearest is in space group Fd-3m, and is estimated to lie about 70 meV per atom higher.", "No lower state came from starting with parallel spins."]}, "run_times": {"relaxation_and_ground_state": ["The learned potential PET-MAD, first guess at the structure, which DFT may not use (21 atoms): 8 s on 4 vCPUs (Intel Xeon).", "r²SCAN single point (21 atoms, 36 k-points, spin-polarised): 25 s on 4 vCPUs (AMD EPYC).", "r²SCAN single point, 4 runs (21 atoms): from 8 s (96 k-points, light settings) to 18 s (288 k-points) on 16 vCPUs (AMD EPYC), summing to 53 s.", "r²SCAN relaxation (21 atoms, 120 k-points, 6 steps): 20 s on 16 vCPUs (AMD EPYC).", "r²SCAN single point with band energies (21 atoms, 144 k-points, bands at 219 k-points): 32 s on 16 vCPUs (AMD EPYC).", "Together these used 30 vCPU-minutes."]}}